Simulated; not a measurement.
{"formula": "Na2Ca3PbO6", "space_group": "C2/m", "property": "orbital make-up of the electronic states", "method": {"name": "r²SCAN, with Löwdin's projections of the states", "program": "our DFT code", "known_error": "In our tests on 61 crystals, our DFT code and VASP agreed within 0.05 eV on a centre and 1 point on a share nine times in ten, but another choice of orbitals often changes a share by 10 to 60% of itself, and typically moves a centre by 0.1 eV, or by 0.3 for an early metal's d and 0.7 for a metal's p."}, "notes": ["Our DFT code projects the states on free atoms' orbitals, made orthogonal by Löwdin's method, and our own script averages over energy, so counts and shares are approximate.", "A shell's centre is the mean energy of the middle 80% of its filled states, over all its element's atoms, and its marks are the means around their 10% and 90% points. Its count includes its share of the bonds, so a formally empty shell has one too.", "What a shell has below the lowest energy that is counted, as in the 2s bands of N, O and F, is left out, so its count can be short.", "Energies are from the valence-band top, and states are counted down to −12 eV, or −17 for Pb 6s. A shell may have gaps between its marks, so its centre is a mean and needn't be a level. Weight in a distant band can pull a mark far out, and the centre too.", "The shares of the highest filled and the lowest empty state are means over any states that are degenerate with them. Those within 0.3 eV can differ, since a flatter band nearby can outweigh that state.", "The rest of the states lies in shells that aren't named, such as most elements' outer s, or in no orbital, as between the atoms. Most metals' empty p shells aren't projected on, so their neighbours' counts and shares take in part of that weight.", "The empty d shell of Ca is projected on for the shares, and not for the counts.", "The d shell of Ca is wide enough to take in part of the neighbours' states, so its weight in the filled states can be too high.", "These states are calculated without spin–orbit coupling, which would split Pb 6p.", "The remaining notes are on the crystal's structure and ground state.", "The gap in r²SCAN is typically 20 to 30% too narrow, by our tests."], "values": {"filled_shells": {"Pb 6s": {"electrons_per_atom": 1.1, "centre_eV": -6.52, "lower_mark_eV": -12.5, "upper_mark_eV": -6.2}, "Pb 6p": {"electrons_per_atom": 1.0, "centre_eV": -2.53, "lower_mark_eV": -2.8, "upper_mark_eV": -2.2}, "O 2p": {"electrons_per_atom": 5.2, "centre_eV": -1.01, "lower_mark_eV": -2.6, "upper_mark_eV": -0.3}}, "shares_within_0.3_eV_of_the_valence_band_top_percent": {"O 2p": 96, "Ca 3d": 2, "the rest": 3}, "shares_within_0.3_eV_of_the_conduction_band_bottom_percent": {"O 2p": 38, "Pb 6s": 25, "Ca 3d": 5, "the rest": 31}, "shares_of_the_highest_filled_state_percent": {"O 2p": 98, "Ca 3d": 1, "the rest": 2}, "shares_of_the_lowest_empty_state_percent": {"O 2p": 33, "Pb 6s": 24, "Ca 3d": 6, "the rest": 37}}, "structure": {"cell": {"a": 5.866, "b": 10.13, "c": 5.709, "beta": 110.02}, "sites": [["Na", "4g", 0, 0.1661, 0], ["Ca", "2c", 0, 0, 0.5], ["Ca", "4h", 0, 0.3279, 0.5], ["Pb", "2b", 0, 0.5, 0], ["O", "4i", 0.2774, 0, 0.2462], ["O", "8j", 0.2397, 0.3446, 0.2527]], "relaxed_in": "r²SCAN", "starting_structure": "a calculated one from the Alexandria database"}, "ground_state": {"method": "r²SCAN", "program": "our DFT code", "energy_above_hull_meV_per_atom": 25, "magnetic_order": "none"}, "run_times": {"this_property": ["Our DFT code, r²SCAN single point with density of states, 2 runs (12 atoms, 5×5×5 k-mesh, 1,584-point k-mesh for the density of states): 36 to 38 s each on 16 vCPUs (Intel Xeon).", "Of these, the runs added for the analysis of the shells (methods run: r²SCAN) used 10 vCPU-minutes.", "Of these, the runs added for the analysis of the band edges (methods run: r²SCAN) used 9.6 vCPU-minutes.", "A calculation may also rest on runs that weren't added for it."]}}